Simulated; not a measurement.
{"formula": "La2TiCuAs2O2", "space_group": "P-4m2", "property": "magnetic moments under pressure", "method": {"name": "r²SCAN, from cells of slightly less and more volume with the shape and atoms relaxed, at 0 K", "program": "dft", "known_error": "In our tests of r²SCAN on three strongly magnetic metals, the net moment's fall with pressure was within 12% of the measured one in two of them, but three times too small in YFe₂, and in 29 crystals whose d ln m/d ln V was 1 or more, another meta-GGA found no magnetic order in half, and typically differed by a factor of two in the rest."}, "caution": "The crystal's structure or ground state is in some doubt; see the notes after the results.", "values": {"log_moment_slope_with_log_volume": 1.85, "hydrostatic_bulk_modulus_GPa": 83.1}, "structure": {"cell": {"a": 4.083, "c": 9.092}, "sites": [["La", "2g", 0, 0.5, 0.3664], ["Ti", "1a", 0, 0, 0], ["Cu", "1b", 0.5, 0.5, 0], ["As", "2g", 0, 0.5, 0.8398], ["O", "1c", 0.5, 0.5, 0.5], ["O", "1d", 0, 0, 0.5]], "relaxed_in": "r²SCAN", "starting_structure": "a calculated one from the Open Quantum Materials Database"}, "ground_state": {"method": "r²SCAN", "program": "dft", "energy_above_hull_meV_per_atom": 21, "magnetic_order": "antiferromagnetic"}, "notes_on_the_results": {"notes": ["With 2% less and more volume (steps of 0.02 in ln V), and the shape and atoms relaxed, in the same magnetic order, the pressure changes by +1.74 and −1.59 GPa, which is a bulk modulus of 83.1 GPa. Each 1% of volume changes a by 0.25% and c by 0.50%.", "The integral of the spin density's size, which is 0.05 μB per atom, changes by −3.41% when squeezed and by +3.98% when stretched, so d ln m/d ln V is 1.85.", "The remaining notes are on the crystal's structure and ground state.", "DFT often gives a metal weak moments that the real one lacks, so this one's may not be real."]}, "run_times": {"this_property": ["r²SCAN relaxation in a fixed cell, 6 runs (16 atoms, 288 k-points, spin-polarised): from 64 s (1 step) to 2.6 min (5 steps) on 16 vCPUs (AMD EPYC), summing to 11 min."]}}